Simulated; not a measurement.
{"formula": "TaNi3", "space_group": "P2_1/m", "property": "relaxed structure and formation energy", "method": {"name": "r²SCAN", "program": "dft", "known_error": "On alloys and other crystals with few anions or none in our tests, it missed measured formation enthalpies by 0.05 eV per atom and volumes by 1.5% on average."}, "notes": ["A learned potential took the relaxation's first steps, and DFT finished it. No distortion of lower symmetry was looked for, except any that an order of spins or orbitals brings, so the crystal may be unstable against one.", "The values with spin–orbit coupling rest on a further run, with no atom moved. All the others leave it out.", "The hull is built from a list of measured and predicted phases of these elements, in the same method. Most of those were relaxed by a learned potential and then loosely by DFT, which in a few left the potential's cell as it was.", "In our tests the cohesive energies of 22 transition metals missed by 0.4 eV per atom on average, and a compound carries its elements' errors in proportion.", "The states at the Fermi level are averaged over about 0.1 eV.", "A label such as Ta1 counts that element's sites, in the structure's order.", "The formation energy is relative to bcc Ta and ferromagnetic fcc Ni."], "structure": {"cell": {"a": 4.5, "b": 5.073, "c": 8.562, "beta": 100.85}, "sites": [["Ta", "2e", 0.1122, 0.25, 0.3782], ["Ta", "2e", 0.2896, 0.25, 0.8725], ["Ni", "2e", 0.7013, 0.25, 0.1266], ["Ni", "2e", 0.8661, 0.25, 0.6238], ["Ni", "4f", 0.2053, 0.0013, 0.1233], ["Ni", "4f", 0.3864, 0.5026, 0.6268]], "relaxed_in": "r²SCAN", "before_relaxation": {"source": "a calculated one from the Materials Project", "space_group": "P2_1/m", "cell": {"a": 4.5, "b": 5.078, "c": 8.564, "beta": 100.88}, "sites": [["Ta", "2e", 0.1125, 0.25, 0.3782], ["Ta", "2e", 0.2895, 0.25, 0.8725], ["Ni", "2e", 0.7021, 0.25, 0.1266], ["Ni", "2e", 0.8658, 0.25, 0.6238], ["Ni", "4f", 0.2058, 0.0013, 0.1232], ["Ni", "4f", 0.3859, 0.5026, 0.6267]]}}, "values": {"formation_energy_eV_per_atom": -0.34, "energy_above_hull_meV_per_atom": 0, "cohesive_energy_eV_per_atom": 5.82, "band_gap_eV": 0.0, "states_at_fermi_level_per_eV_per_atom": 0.43, "unenhanced_sommerfeld_coefficient_mJ_per_K2_per_mol_of_atoms": 1.01, "density_g_per_cm3": 12.36, "volume_Å3_per_atom": 12.0, "magnetic_order": "none", "formation_energy_with_spin_orbit_eV_per_atom": -0.345, "band_gap_with_spin_orbit_eV": 0.0, "states_at_fermi_level_with_spin_orbit_per_eV_per_atom": 0.42, "dimensions_of_bonding": 3, "is_polar": false, "nearest_neighbours_Å": {"Ni–Ni": 2.51, "Ta–Ni": 2.54}, "neighbours": {"Ta1": "12 Ni at 2.54 to 2.62 Å [anticuboctahedron]", "Ta2": "12 Ni at 2.54 to 2.60 Å [cuboctahedron]", "Ni1": "4 Ta (2 at 2.54, 1 at 2.56 and 1 at 2.58 Å) and 8 Ni at 2.55 to 2.60 Å [cuboctahedron]", "Ni2": "8 Ni at 2.51 to 2.67 Å and 4 Ta (2 at 2.54, 1 at 2.55 and 1 at 2.58 Å) [anticuboctahedron]", "Ni3": "8 Ni at 2.52 to 2.60 Å and 4 Ta at 2.57 to 2.62 Å [cuboctahedron]", "Ni4": "8 Ni at 2.51 to 2.67 Å and 4 Ta (1 at 2.56, 1 at 2.57 and 2 at 2.59 Å) [anticuboctahedron]"}, "shortest_distances_of_other_pairs_Å": {"Ta–Ta": 3.55}, "lowest_mixture_of_other_formulas": [{"formula": "Ta3Ni7", "space_group": "P-1", "share_of_atoms": 0.625, "formation_energy_eV_per_atom": -0.309, "structure_is_from": "OQMD"}, {"formula": "TaNi5", "space_group": "Cmmm", "share_of_atoms": 0.375, "formation_energy_eV_per_atom": -0.2, "structure_is_from": "Alexandria"}], "energy_above_that_mixture_meV_per_atom": -71}, "measured": ["Measured on TaNi3 (Pmmn): volume 12.34 Å³/atom (diffraction).", "Measured on TaNi3 (Pmmn): volume 12.22 Å³/atom (diffraction)."], "notes_on_the_results": {"notes": ["Another structure of this formula, a measured one (COD 1522612) in space group I4/mmm, lies 2 meV per atom below the crystal, which counts as a tie, and has nearly the same volume.", "The relaxed crystal is itself among the listed phases, one from the Materials Project, and the Materials Project or the COD lists a sample in its space group.", "No lower state came from starting with parallel spins."]}, "run_times": {"relaxation_and_ground_state": ["r²SCAN single point, 2 runs (16 atoms): 26 s (168 k-points, light settings) and 69 s (48 k-points, spin-polarised) on 4 vCPUs (AMD EPYC).", "r²SCAN single point, 3 runs (16 atoms): from 19 s (440 k-points) to 53 s (168 k-points, spin-polarised, light settings) on 16 vCPUs, summing to 96 s.", "r²SCAN relaxation (16 atoms, 192 k-points, 5 steps): 1.8 min on 16 vCPUs (Intel Xeon).", "r²SCAN single point with band energies (16 atoms, 270 k-points, bands at 326 k-points): 34 s on 16 vCPUs (AMD EPYC).", "r²SCAN single point with density of states (16 atoms, 112 k-points, 896-point k-mesh for the density of states): 41 s on 16 vCPUs (Intel Xeon).", "r²SCAN+SOC single point with density of states (16 atoms, 112 k-points, 896-point k-mesh for the density of states): 16 min on 16 vCPUs (Intel Xeon).", "Together these used 5.6 vCPU-hours."]}}